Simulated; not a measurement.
{"formula": "Co2Ni4Pd3", "space_group": "C2/m", "property": "magnetic moments under pressure", "method": {"name": "r²SCAN, from cells of slightly less and more volume with the shape and atoms relaxed, at 0 K", "program": "dft", "known_error": "In our tests of r²SCAN on three strongly magnetic metals, the net moment's fall with pressure was within 12% of the measured one in two of them, but three times too small in YFe₂, and in 29 crystals whose d ln m/d ln V was 1 or more, another meta-GGA found no magnetic order in half, and typically differed by a factor of two in the rest."}, "notes": ["The remaining notes are on the crystal's structure and ground state.", "r²SCAN puts the magnetic metals Cr, Fe and Co too low in energy beside many of their compounds, so one that has been made can seem unstable, most of all where that element is among its competing phases.", "r²SCAN can give a metal moments that are too large, or that the real one lacks, and can choose the wrong order."], "caution": "Some of these results are doubtful; see the notes after them.", "values": {"log_moment_slope_with_log_volume": null, "hydrostatic_bulk_modulus_GPa": null}, "structure": {"cell": {"a": 10.941, "b": 3.629, "c": 5.797, "beta": 107.57}, "sites": [["Co", "4i", 0.2266, 0, 0.3343], ["Ni", "4i", 0.1218, 0, 0.6734], ["Ni", "4i", 0.3255, 0, 0.0019], ["Pd", "2a", 0, 0, 0], ["Pd", "4i", 0.4387, 0, 0.6596]], "relaxed_in": "r²SCAN", "starting_structure": "a calculated one from the Alexandria database"}, "ground_state": {"method": "r²SCAN", "program": "dft", "energy_above_hull_meV_per_atom": 63, "magnetic_order": "ferromagnetic"}, "notes_on_the_results": {"notes": ["Under pressure the cell's shape doesn't follow smoothly, so the numbers that follow may be far off, and don't count as results. With 2% less and more volume (steps of 0.02 in ln V), and the shape and atoms relaxed, in the same magnetic order, the pressure changes by +4.75 and −4.07 GPa, which is a bulk modulus of 220 GPa. Each 1% of volume changes a by 0.52%, b by −0.21% and c by 0.65%, and the angles too. The integral of the spin density's size, which is 1.05 μB per atom, changes by −0.64% when squeezed and by +0.45% when stretched, so d ln m/d ln V is 0.27. The net moment changes by −0.022 and +0.025 μB per formula unit."]}, "run_times": {"this_property": ["r²SCAN relaxation in a fixed cell, 9 runs (9 atoms, 972 k-points, spin-polarised): from 34 s to 4.2 min (both of those: 3 steps) on 16 vCPUs, summing to 13 min."]}}